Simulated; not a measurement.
{"material": "amorphous Ti₀.₇Si₀.₃O₁.₂₂N₀.₅₂ on GaN", "family": "amorphous insulators on GaN and silicon carbide", "design": {"channel": "GaN", "host": "Ti", "guest": "Si", "share": 0.3, "nitrogen": 0.3}, "what": "band alignment of amorphous Ti₀.₇Si₀.₃O₁.₂₂N₀.₅₂ on GaN(0001)", "method": "The line-up is the mean of 10 stacks in r²SCAN, and the insulator's edges are the median of 6 vibrating cells in dielectric-dependent PBE0. All were quenched with the learned potential PET-MAD. The channel's edges are HSE06's, with spin–orbit coupling. The code is our DFT code, but for the channel's lattice and spin–orbit shift and the permittivity, which are VASP's. The interfaces are abrupt, with no interlayer. A stack has a gap if r²SCAN gives it over 0.3 eV at its one k-point. The others are averaged in, and the barriers are unsound if they are the majority. VASP is version 6.6.1, in our patched build r9 for the channel, and our patched build r10 for the permittivity. Stacks and cells of the glass are tested by their structures, with limits of our own, and those that fail are left out of the means. A stack fails if no chain of bonds leads through its insulator, if it holds a molecule of N₂, or if it partly crystallised. A cell of the glass fails for either of the last two reasons, and also counts as partly crystallised if neighbouring cations' bond-order vectors q₆ overlap by over 0.5 on average. One with a bond between two anions is also run in r²SCAN on 2×2×2 k-points, and fails unless it has a gap of at least 0.5 eV there. Any that fail several tests are counted under only one. The method's own check against measurements was made without these tests. In 3 of the 6 cells of the glass that count, the conduction edge passes over a different number of empty levels in the snapshot than at rest, so its shift with the vibrations is partly a change of level. PET-MAD gives forces in two ways, as the gradient of its energy and by a quicker direct prediction, which needn't agree with it. The glass alone was quenched with the gradient. The stacks, and the glasses in the method's own check against measurements, were quenched with the direct forces. On average, the middles of the stacks' films are 95% as dense as the glass. The optical permittivity is from r²SCAN in VASP.", "check_against_measurements": {"summary": "Barriers for holes were compared with 18 photoemission values from three groups, mostly of simple oxides on GaN. A change of insulator within one group's values was 0.63 eV off, against 1.03 eV for predicting no change, but among the metal oxides alone it was hardly better than predicting no change. Barriers for electrons failed the same check (1.6 eV off, no better than no change), and oxynitrides, the interface's own dipole and the other properties are unchecked.", "properties": {"barrier for holes": {"bar": "missed, with an error in a change of 0.63 eV, where 0.5 was allowed and predicting no change gives 1.03", "least_change_taken_as_resolved": "0.65 eV"}}, "failed": {"barrier for electrons": "an error in a change of 1.63 eV, against a bar of 0.50 and 1.60 for predicting no change"}}, "known_limit": "Against 12 measured cases on GaN and SiC, ten of this method's conduction edges were within about 0.8 eV, as often high as low. MgO's was about 3 eV too low, and that of an oxide of Al and Ti 1.5 eV too high. So a change in the barrier for electrons between insulators was no better than predicting none.", "caveats": ["By our own rule, a cell is partly crystallised if its cations' strongest Bragg peak is over half a perfect crystal's. Glassy ones have 0.15 to 0.4 of it, and some lie between.", "The hybrid's gaps of these glasses can miss those of real films by about 2 eV either way. Silica's is 9.9 eV against a measured 8.9 (Afanas'ev and Stesmans, 2000), and MgO's barriers on GaN are 2.3 eV for holes and 0.1 for electrons, against a measured 1.2 and 2.8 (Supardan and colleagues, 2019)."], "against_photoemission": "This very pair wasn't compared. In the check's TiO₂ on GaN, the insulator's conduction edge over the channel's valence edge is 0.53 eV above one group's measured value, and the barrier for holes is 0.34 eV above one group's measured value. Nitrogen moves the valence edge, and this design may miss by another amount.", "percent_of_stacks_with_a_gap": 100.0, "channel_gap_ev": 3.154, "values": {"electron_barrier_ev": 0.547, "hole_barrier_ev": 0.149, "insulator_gap_ev": 3.85, "density_g_cm3": 3.204, "optical_permittivity": 4.787}, "standard_errors_of_sampling": {"electron_barrier_ev": 0.129, "hole_barrier_ev": 0.086, "insulator_gap_ev": 0.134, "density_g_cm3": 0.027, "optical_permittivity": 0.079}, "tests_of_the_structures": {"stacks": {"calculated": 10, "passed": 10}, "cells_of_the_glass": {"calculated": 6, "passed": 6}}, "definitions": "The barrier for holes is the channel's valence edge less the insulator's, and that for electrons is the insulator's conduction edge less the channel's. By our own rule, the glass's valence edge passes over one filled level for every 20 anions, which in oxides usually puts it 0.2 to 0.7 eV under the highest, and with nitrogen can put it further. Its conduction edge passes over up to as many empty levels that are spread over fewer than ten atoms.", "run_times": ["r²SCAN and HSE06 on the channel's crystal in our DFT code (4 atoms): 11 s on 16 vCPUs (Intel Xeon).", "melt and quench of the insulator on the channel with PET-MAD, 10 runs (294 atoms): 707 to 3,909 s each on 16 vCPUs (AMD EPYC, Intel Xeon).", "r²SCAN relaxation of the stack in our DFT code, 10 runs (384 atoms): 303 to 1,377 s each on 16 vCPUs (AMD EPYC, Intel Xeon).", "melt, quench and vibrations of the glass with PET-MAD, on its energy's gradient, 6 runs (110 atoms): 3,798 to 5,255 s each on 4 vCPUs (AMD EPYC, Intel Xeon).", "r²SCAN relaxation of the glass in our DFT code, 6 runs (110 atoms): 140 to 404 s each on 16 vCPUs (AMD EPYC, Intel Xeon).", "levels of the glass in our DFT code, once with HSE06 and twice with dielectric-dependent PBE0, 6 runs (110 atoms): 355 to 1,153 s each on 16 vCPUs (AMD EPYC, Intel Xeon)."]}